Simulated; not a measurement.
{"formula": "AgPtF4", "space_group": "I4/mcm", "property": "band gap and magnetic moments under pressure", "method": {"name": "r²SCAN, from cells of slightly less and more volume with the shape and atoms relaxed, at 0 K", "program": "dft", "known_error": "In our tests of r²SCAN on nine mostly stiff crystals without moments, the gap's dE/d ln V was on average 1.0 eV from the measured one and its dE/dP 7 meV per GPa, though a soft crystal's error per GPa can be many times that, and those tests say nothing of a magnet's slopes."}, "notes": ["The remaining notes are on the crystal's structure and ground state.", "The ground state's two gaps alone don't show whether spin–orbit coupling has inverted the bands.", "The magnetic orders were compared without spin–orbit coupling, which is strong on Pt, and can change which is lowest.", "r²SCAN can choose the wrong magnetic order, or give one to a crystal that really has none."], "caution": "Some of these results are doubtful; see the notes after them.", "values": {"gap_slope_with_pressure_meV_per_GPa": -0.5, "gap_slope_with_log_volume_eV": 0.03, "least_direct_gap_slope_with_log_volume_eV": 0.32, "log_moment_slope_with_log_volume": 0.15, "hydrostatic_bulk_modulus_GPa": 61.0}, "structure": {"cell": {"a": 5.513, "c": 11.116}, "sites": [["Ag", "4a", 0, 0, 0.25], ["Pt", "4d", 0, 0.5, 0], ["F", "16l", 0.1873, 0.6873, 0.1174]], "relaxed_in": "r²SCAN", "starting_structure": "a calculated one from the Open Quantum Materials Database"}, "ground_state": {"method": "r²SCAN", "program": "dft", "energy_above_hull_meV_per_atom": 89, "band_gap_eV": 0.14, "band_gap_with_spin_orbit_eV": 0.2, "magnetic_order": "antiferromagnetic"}, "notes_on_the_results": {"notes": ["With 1% less and more volume (steps of 0.01 in ln V), and the shape and atoms relaxed, in the same magnetic order, the pressure changes by +0.63 and −0.59 GPa, which is a bulk modulus of 61.0 GPa. Each 1% of volume changes a by 0.40% and c by 0.21%.", "The r²SCAN gap changes by 0 meV when squeezed and by +1 meV when stretched, so dE/d ln V is 0.03 eV and dE/dP is −0.5 meV per GPa.", "The least direct gap changes by −3 meV when squeezed and by +4 meV when stretched, so its dE/d ln V is 0.32 eV and its dE/dP is −5.2 meV per GPa.", "The integral of the spin density's size, which is 0.17 μB per atom, changes by −0.14% when squeezed and by +0.15% when stretched, so d ln m/d ln V is 0.15.", "A small strain leads to a lower energy, so the structure may be unstable, and these results are for it with its symmetry kept.", "A slope of under 1 eV in the volume is within the method's error, so even its sign is unsure.", "Spin–orbit coupling may invert the bands, and these values, which leave it out, could then be far off.", "The remaining notes are on the crystal's structure and ground state.", "Without a U, the gap in r²SCAN of a compound with moments on an open d shell can be several times too narrow."]}, "run_times": {"this_property": ["r²SCAN relaxation in a fixed cell, 5 runs (24 atoms, 128 k-points, spin-polarised): from 17 s (1 step) to 38 s (4 steps) on 16 vCPUs (AMD EPYC), summing to 2.0 min.", "r²SCAN single point with band energies, 3 runs (24 atoms, 128 k-points, bands at 66 k-points, spin-polarised): 23 to 29 s each on 16 vCPUs, summing to 78 s.", "Together these used 53 vCPU-minutes."]}}